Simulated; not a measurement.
{"molecule": "VCp", "what": "The cross section and rate for the ionisation of (cyclopentadienyl)vanadium by electrons, with its polarisability, in the gas", "formula": "C5H5V", "ligands": {"Cp": "cyclopentadienyl"}, "about": "Each species is calculated as one molecule in vacuum, in its lowest form found. Molecules are chosen to fill series, and some have never been made.", "series": ["The ions of MCp, in the gas", "The ions of VX, in the gas"], "method": {"structure": "The lowest form found of the neutral, a quintet, from starts that the learned potential OrbMol-v2 proposed. It was relaxed in ωB97X-D3(BJ), in PySCF.", "cross_section": "The binary-encounter-Bethe (BEB) model of Kim and Rudd (Phys. Rev. A 50, 3954), a formula with no fitted constant, on the binding and kinetic energies of Hartree–Fock orbitals from PySCF 2.15.1. Those are in def2-TZVP. The level with the largest share (99%) of the orbital that ωB97X-D3(BJ)'s ion lacks is moved to ωB97M-V's vertical ionisation energy, as is any that lies above that, and the others keep Hartree–Fock's energies, which are often too deep. The rates depend strongly on those levels, so they're rougher than the peak. It's the total over all the ions that a collision gives, but leaves out excitation followed by autoionisation. Orbitals of like energies are listed together. Atoms beyond Ne have that basis uncontracted, and SBKJC core potentials, after Huo and Kim (Chem. Phys. Lett. 319, 576). Ionisation from those cores is left out.", "on_G₀W₀'s_levels": "The same sum, on ωB97X-D3(BJ)'s orbitals in that basis, with their binding energies from PySCF's G₀W₀ (density-fitted, by analytic continuation), and with no level moved. Each estimates a band of the photoelectron spectrum, without spin–orbit coupling, though beyond about 20 eV a real band often breaks up into satellites. Levels that DFT puts deeper than 40 eV only keep DFT's energies, and are marked so. A level's make-up is Löwdin's, in the free atoms' orbitals. Each spin has levels of its own, which only roughly stand for the ion's multiplets.", "dipole_and_polarisability": "ωB97M-V without its VV10 term, in PySCF, with all electrons in x2c-TZVPPall and diffuse functions. The polarisability is the electronic part alone, from the dipole in small static fields."}, "checks_against_measurements": ["On 1 measured peak cross section of a transition metal's compound, BEB on Hartree–Fock's levels is off by 0.30 Å² (2.0%), but that is too few to judge. BEB on G₀W₀'s levels is off by 9.7%.", "The rates, and the cross sections away from the peak, aren't checked.", "On 23 measured first photoelectron bands of transition metals' compounds (mostly closed shells), G₀W₀ is off by a mean of 0.25 eV (2.6%) and at most 0.7 eV, which passes the limit of 5% that was set beforehand. Their deeper levels aren't checked.", "On 16 measured polarisabilities (of hydrides, halides, three metallocenes and OsO4), ωB97M-V is off by a mean of 0.31 Å³ (3.6%), which passes the limit of 6% that was set beforehand, as do its trends. It had no case like this one, so this counts as unchecked."], "vertical_ionisation_energy_eV": {"ωB97M-V": 5.58, "PBE0-D3(BJ)": 5.7, "r²SCAN-D4": 5.74, "B2GP-PLYP-D3(BJ)": 5.66, "CCSD(T)": 5.77}, "Hartree–Fock_orbitals_[binding_eV,kinetic_eV,electrons]": [[6.0, 9.6, 1, "moved to the ionisation energy"], [9.3, 31.6, 3], [9.5, 33.3, 1], [11.9, 117.8, 2], [12.7, 115.4, 1], [14.6, 37.1, 4], [14.9, 26.0, 1], [15.3, 34.2, 5], [19.6, 26.8, 2], [20.4, 35.9, 4], [26.5, 41.5, 4], [32.3, 38.8, 2], [49.9, 73.6, 2], [51.4, 73.1, 1], [57.8, 74.2, 3], [83.5, 40.5, 1], [89.7, 40.7, 1], [305.8, 435.9, 10]], "BEB_cross_section_Å²": {"8 eV": 1.25, "10 eV": 2.2, "12 eV": 3.37, "15 eV": 4.89, "20 eV": 7.67, "30 eV": 11.5, "50 eV": 14.4, "70 eV": 14.8, "100 eV": 14.2, "200 eV": 11.2, "500 eV": 6.63, "1000 eV": 4.04}, "its_peak": {"eV": 68, "Å²": 14.8}, "BEB_rate_coefficient_for_Maxwellian_electrons_m³_per_s": {"kT = 2 eV": {"value": 2.9e-15, "with_the_methods'_highest_and_lowest_ionisation_energies": [2.5e-15, 2.9e-15]}, "kT = 3 eV": {"value": 1.1e-14, "with_the_methods'_highest_and_lowest_ionisation_energies": [9.9e-15, 1.1e-14]}, "kT = 5 eV": {"value": 3.9e-14, "with_the_methods'_highest_and_lowest_ionisation_energies": [3.7e-14, 3.9e-14]}, "kT = 10 eV": {"value": 1.4e-13, "with_the_methods'_highest_and_lowest_ionisation_energies": [1.3e-13, 1.4e-13]}}, "on_G₀W₀'s_levels": {"G₀W₀_levels_[binding_eV,kinetic_eV,electrons,make-up]": [[5.9, 11.0, 1, "84% V 4s"], [8.1, 116.4, 2, "96% V 3d"], [8.7, 119.4, 1, "94% V 3d"], [9.4, 34.8, 2, "89% C 2p"], [9.6, 37.5, 2, "85% C 2p"], [13.5, 37.4, 4, "78% C 2p"], [13.7, 27.4, 2, "90% C 2p"], [14.2, 35.6, 4, "70% C 2p, 27% H 1s"], [18.0, 26.8, 2, "56% C 2p, 29% H 1s"], [18.4, 36.7, 4, "48% C 2p, 25% C 2s"], [22.9, 42.4, 4, "55% C 2s, 29% C 2p"], [27.4, 39.5, 2, "63% C 2s, 24% C 2p"], [45.2, 73.3, 2, "99% V 3p", "DFT's"], [46.4, 73.0, 1, "98% V 3p", "DFT's"], [49.1, 73.9, 3, "99% V 3p", "DFT's"], [73.3, 40.3, 1, "98% V 3s", "DFT's"], [76.5, 40.6, 1, "98% V 3s", "DFT's"], [280.0, 435.4, 10, "99% C 1s", "DFT's"]], "BEB_cross_section_Å²": {"8 eV": 0.876, "10 eV": 1.9, "12 eV": 3.2, "15 eV": 5.09, "20 eV": 8.36, "30 eV": 12.8, "50 eV": 16.1, "70 eV": 16.6, "100 eV": 16.0, "200 eV": 12.6, "500 eV": 7.47, "1000 eV": 4.55}, "its_peak": {"eV": 68, "Å²": 16.6}, "BEB_rate_coefficient_for_Maxwellian_electrons_m³_per_s": {"kT = 2 eV": 2.3e-15, "kT = 3 eV": 9.9e-15, "kT = 5 eV": 3.9e-14, "kT = 10 eV": 1.5e-13}, "agreement": "Its first level, at 5.93 eV, is 6% above ωB97M-V's vertical ionisation energy. Its peak is 12% above that on Hartree–Fock's levels, and its rate at kT = 3 eV is 9% below theirs."}, "in_ωB97M-V": {"dipole_moment_D": 1.57, "mean_polarisability_Å³": 24.9}, "atoms_in_ωB97X-D3(BJ)_Å": "V 0.000 0.000 0.000; C 0.879 1.284 1.678; C -0.529 1.282 1.821; C -0.939 -0.047 2.087; C 0.216 -0.865 2.109; C 1.340 -0.042 1.856; H 1.493 2.145 1.455; H -1.178 2.140 1.726; H -1.957 -0.380 2.231; H 0.234 -1.933 2.271; H 2.367 -0.372 1.792", "run_times": ["ωB97X-D3(BJ) relaxations of a neutral species, with its vibrations, and its single points in four functionals and with spin–orbit coupling, and its ions at that structure, its Hartree–Fock orbitals and its dipole in small fields, in PySCF (11 atoms): 1,278 s on 8 vCPUs (AMD EPYC).", "ωB97X-D3(BJ) single points of a neutral and its cation, with the neutral's Hartree–Fock orbitals and G0W0 levels, in PySCF (11 atoms): 211 s on 4 vCPUs (AMD EPYC)."]}